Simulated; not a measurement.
{"formula": "Sc3Rh2Pd", "space_group": "P4/mmm", "property": "orbital make-up of the electronic states", "method": {"name": "r²SCAN, with Löwdin's projections of the states", "program": "our DFT code", "known_error": "In our tests on 61 crystals, our DFT code and VASP agreed within 0.05 eV on a centre and 1 point on a share nine times in ten, but another choice of orbitals often changes a share by 10 to 60% of itself, and typically moves a centre by 0.1 eV, or by 0.3 for an early metal's d and 0.7 for a metal's p."}, "notes": ["Our DFT code projects the states on free atoms' orbitals, made orthogonal by Löwdin's method, and our own script averages over energy, so counts and shares are approximate.", "A shell's centre is the mean energy of the middle 80% of its filled states, over all its element's atoms, and its marks are the means around their 10% and 90% points. Its count includes its share of the bonds, so a formally empty shell has one too.", "Energies are from the Fermi level, and states are counted down to −12 eV, or −17 for Sc 3d. A shell may have gaps between its marks, so its centre is a mean and needn't be a level. Weight in a distant band can pull a mark far out, and the centre too.", "Densities of states are of both spins, and are converged to about 5%, except beside narrow peaks and in dips. Those at the Fermi level are averaged over about 0.1 eV, so beside a steep edge they take in its tail.", "The rest of the states lies in shells that aren't named, such as most elements' outer s, or in no orbital, as between the atoms. Most metals' empty p shells aren't projected on, so their neighbours' counts and shares take in part of that weight.", "The d shell of Sc is wide enough to take in part of the neighbours' states, so its weight in the filled states and at the Fermi level can be too high."], "structure": {"cell": {"a": 3.197, "c": 9.973}, "sites": [["Sc", "1a", 0, 0, 0], ["Sc", "2g", 0, 0, 0.3269], ["Rh", "2h", 0.5, 0.5, 0.1655], ["Pd", "1d", 0.5, 0.5, 0.5]], "relaxed_in": "r²SCAN", "starting_structure": "a calculated one from the Alexandria database"}, "values": {"filled_shells": {"Sc 3d": {"electrons_per_atom": 1.8, "centre_eV": -2.7, "lower_mark_eV": -4.4, "upper_mark_eV": -0.6}, "Rh 4d": {"electrons_per_atom": 8.4, "centre_eV": -2.99, "lower_mark_eV": -4.1, "upper_mark_eV": -1.9}, "Pd 4d": {"electrons_per_atom": 9.3, "centre_eV": -3.75, "lower_mark_eV": -4.6, "upper_mark_eV": -2.5}}, "states_at_the_fermi_level_per_eV_per_atom": 0.41, "mean_states_per_eV_per_atom_in_ranges_from_the_fermi_level": {"−1.5 to 0 eV": 0.38, "−0.3 to 0 eV": 0.37, "0 to 0.3 eV": 0.54, "0 to 1.5 eV": 0.94}, "shares_at_the_fermi_level_percent": {"Sc 3d": 44, "Rh 4d": 22, "Pd 4d": 7, "the rest": 27}, "states_at_the_fermi_level_per_eV_per_atom_of_its_element": {"Sc 3d": 0.36, "Rh 4d": 0.27, "Pd 4d": 0.17}}, "ground_state": {"method": "r²SCAN", "program": "our DFT code", "energy_above_hull_meV_per_atom": 6, "magnetic_order": "none"}, "notes_on_the_results": {"notes": ["Within 1.5 eV of the Fermi level the density of states, per eV and atom and averaged over about 0.1 eV, is highest (1.47) at the upper end of that range. Within 1.5 eV of the Fermi level it is lowest (0.29) at −0.65 eV."]}, "run_times": {"this_property": ["Our DFT code, r²SCAN single point with density of states (6 atoms, 484 k-points, 3,087-point k-mesh for the density of states): 34 s on 4 vCPUs (AMD EPYC)."]}}